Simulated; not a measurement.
{"formula": "Cu2CdGeSe3S", "space_group": "Cm", "property": "self-trapping of a carrier as a small polaron", "of": {"carrier": "electron"}, "method": {"name": "r²SCAN supercell at one k-point, searched from several distortions in PBEsol, with the carrier's self-interaction avoided by taking its energy from an orbital of the distorted, neutral cell and its forces from a run with a twentieth of it", "program": "VASP 6.6.1, with our DFT code for the permittivities", "known_error": "In 34 cases in oxides and halides, of which only three were free holes, it agreed with measurement on whether a carrier traps itself."}, "notes": ["A starting distortion around a single atom was calculated for Ge and Cu, and for no other element.", "Only a few of the crystal's bonds and sites were distorted, so a trap elsewhere isn't ruled out.", "The remaining notes are on the crystal's structure and ground state.", "r²SCAN puts Cu's and Ag's filled d levels too high, so such a compound's gap is typically 0.6 to 1.1 eV too narrow, and can close."], "values": {"trapping_energy_eV": 0.0}, "structure": {"cell": {"a": 8.054, "b": 8.074, "c": 6.76, "beta": 126.05}, "sites": [["Cu", "4b", 0, 0.2356, 0], ["Cd", "2a", 0.4869, 0, 0.4781], ["Ge", "2a", 0.9993, 0, 0.4831], ["Se", "2a", 0.6307, 0, 0.2102], ["Se", "4b", 0.1311, 0.2315, 0.757], ["S", "2a", 0.0929, 0, 0.2239]], "relaxed_in": "r²SCAN", "starting_structure": "a calculated one from the Open Quantum Materials Database"}, "ground_state": {"method": "r²SCAN", "program": "our DFT code", "energy_above_hull_meV_per_atom": 9, "magnetic_order": "none"}, "notes_on_the_results": {"notes": ["The supercell has 48 atoms, and its images lie 10.5 Å apart. In that cell, at one mean-value k-point, away from Γ, VASP relaxed two starting distortions with PBEsol, in which none bound the electron, and then the likeliest of them with r²SCAN. In r²SCAN, at that k-point, the undistorted cell's lowest empty orbital is 45% on Se, 28% on Ge, 11% on S, 11% on Cu and 5% on Cd, counting only what lies within spheres about the atoms, which would miss much of it if it is s-like.", "No self-trapped electron was found. From the likeliest starting structure it spread too far to count as localised in both functionals, even when the forces that it exerts on the atoms were artificially increased. So the trapping energy is given as 0. A large polaron, wider than the cell, isn't ruled out."]}, "run_times": {"this_property": ["Our DFT code, r²SCAN single point (8 atoms, 60 k-points): 16 s on 4 vCPUs (Intel Xeon Platinum 8175M).", "Our DFT code, r²SCAN DFPT permittivity and Born charges with their ground state (8 atoms, 48 k-points): 2.5 min on 16 vCPUs (AMD EPYC).", "Our DFT code, r²SCAN DFPT Γ-point phonons with their ground state (8 atoms, 48 k-points): 15 min on 16 vCPUs (AMD EPYC)."]}}